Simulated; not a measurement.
{"formula": "FeGe3", "space_group": "P-1", "property": "relaxed structure and formation energy", "method": {"name": "r²SCAN", "program": "dft", "known_error": "On magnetic metals in our tests, it missed measured formation enthalpies by 0.08 eV per atom and volumes by 2% on average. Its competing phases and elements may have used one too. Put on one zero, their energies agreed within 0.13 meV per atom in nine of ten, but about one magnetic run in fifty ended in another state."}, "notes": ["A learned potential took the relaxation's first steps, and DFT finished it. No distortion of lower symmetry was looked for, except any that an order of spins or orbitals brings, so the crystal may be unstable against one.", "The hull is built from a list of measured and predicted phases of these elements, in the same method. Most of those were relaxed by a learned potential and then loosely by DFT, which in a few left the potential's cell as it was.", "In our tests the cohesive energies of 22 transition metals missed by 0.4 eV per atom on average, and a compound carries its elements' errors in proportion.", "The states at the Fermi level are averaged over about 0.1 eV.", "A label such as Ge1 counts that element's sites, in the structure's order.", "The formation energy is relative to ferromagnetic bcc Fe and diamond Ge.", "Our list of phases has no other structure of this formula, so none was compared.", "r²SCAN puts the magnetic metals Cr, Fe and Co too low in energy beside many of their compounds, so one that has been made can seem unstable, most of all where that element is among its competing phases. In our tests, the formation energies of CoSb, Co₂P, Zr₂Co, HfCo₂, FeGe, FeSi and Cr₃Si lay about 0.1 to 0.2 eV per atom above measured ones, but those of Pt's alloys with Cr or Fe (CrPt₃, FePt, FePt₃ and Fe₃Pt) lay about as far below.", "r²SCAN can give a metal moments that are too large, or that the real one lacks, and can choose the wrong order."], "caution": "Some of these results are doubtful; see the notes after them.", "values": {"formation_energy_eV_per_atom": 0.252, "energy_above_hull_meV_per_atom": 277, "cohesive_energy_eV_per_atom": 3.82, "band_gap_eV": 0.0, "states_at_fermi_level_per_eV_per_atom": 0.24, "unenhanced_sommerfeld_coefficient_mJ_per_K2_per_mol_of_atoms": 0.57, "density_g_per_cm3": 7.17, "volume_Å3_per_atom": 15.85, "magnetic_order": "antiferromagnetic", "kind_of_order_is_decided_in_this_method": true, "net_moment_μB_per_formula_unit": 0.0, "dimensions_of_bonding": 3, "is_polar": false, "nearest_neighbours_Å": {"Fe–Ge": 2.39}, "neighbours": {"Fe": "8 Ge at 2.39 to 2.58 Å and 1 Fe at 2.69 Å", "Ge1": "3 Fe (2 at 2.46 and 1 at 2.58 Å) and 7 Ge (1 at 2.56 and 6 at 2.89 to 3.05 Å)", "Ge2": "2 Fe at 2.39 and 2.40 Å and 3 Ge (1 at 2.56, 1 at 2.64 and 1 at 2.81 Å)", "Ge3": "3 Fe (1 at 2.43, 1 at 2.50 and 1 at 2.52 Å) and 3 Ge (1 at 2.61, 1 at 2.72 and 1 at 2.81 Å)"}, "lowest_mixture_of_other_formulas": [{"formula": "Ge", "share_of_atoms": 0.667}, {"formula": "Fe3Ge", "space_group": "Pm-3m", "share_of_atoms": 0.333, "formation_energy_eV_per_atom": -0.075, "structure_is_from": "the Materials Project"}], "energy_above_that_mixture_meV_per_atom": 277}, "structure": {"cell": {"a": 4.669, "b": 4.696, "c": 6.341, "alpha": 83.57, "beta": 69.07, "gamma": 77.72}, "sites": [["Fe", "2i", 0.0258, 0.1053, 0.1797], ["Ge", "2i", 0.1462, 0.3629, 0.7851], ["Ge", "2i", 0.2779, 0.8314, 0.4294], ["Ge", "2i", 0.4645, 0.7647, 0.9118]], "relaxed_in": "r²SCAN", "before_relaxation": {"source": "a calculated one from the Alexandria database", "space_group": "P-1", "cell": {"a": 4.676, "b": 4.721, "c": 6.333, "alpha": 84.2, "beta": 70.03, "gamma": 77.51}, "sites": [["Fe", "2i", 0.03, 0.1077, 0.1799], ["Ge", "2i", 0.1362, 0.36, 0.7872], ["Ge", "2i", 0.2832, 0.8307, 0.4332], ["Ge", "2i", 0.4642, 0.7636, 0.908]]}}, "notes_on_the_results": {"notes": ["Against the structure on which the magnetic orders were first compared, the lowest one's relaxation strains the crystal by up to 1.5%.", "It has no gap, as the valence and conduction bands overlap, by at least 0.39 eV."]}, "run_times": {"relaxation_and_ground_state": ["The learned potential PET-OMat, first guess at the structure, which DFT may not use (8 atoms): 11 s on 4 vCPUs (Intel Xeon).", "r²SCAN single point, 10 runs: from 10 s (8 atoms, 378 k-points, light settings) to 2.9 min (16 atoms, 189 k-points, spin-polarised, light settings) on 4 vCPUs, summing to 7.8 min.", "r²SCAN single point, 20 runs: from 5 s (8 atoms, 378 k-points, light settings) to 1.7 min (8 atoms, 792 k-points, spin-polarised) on 16 vCPUs, summing to 9.1 min.", "r²SCAN single point, 6 runs (spin-polarised): from 3 s (16 atoms, 200 k-points, light settings) to 6 s (16 atoms, 432 k-points) on one H100 GPU, summing to 25 s.", "r²SCAN relaxation (8 atoms, 320 k-points, 6 steps): 55 s on 4 vCPUs (Intel Xeon Platinum 8488C).", "r²SCAN relaxation, 5 runs (spin-polarised): from 5 s (8 atoms, 288 k-points, 8 steps) to 9 s (8 atoms, 288 k-points, 12 steps) on one H100 GPU, summing to 30 s.", "r²SCAN relaxation (16 atoms, 144 k-points, spin-polarised, 9 steps): 1.9 min on 16 vCPUs (AMD EPYC).", "r²SCAN single point with band energies (16 atoms, 432 k-points, bands at 466 k-points, spin-polarised): 7 s on one H100 GPU.", "r²SCAN single point with band energies, 2 runs (16 atoms, 432 k-points, spin-polarised): 84 s (bands at 30 k-points) and 3.0 min (bands at 38 k-points) on 16 vCPUs.", "Together these used 4.7 vCPU-hours and 63 s of an H100."]}}